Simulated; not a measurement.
{"formula": "Cu2TiIn", "space_group": "P6_3/mmc", "property": "electric field gradients and quadrupole couplings", "method": {"name": "r²SCAN", "program": "dft", "known_error": "In our tests on 74 crystals, 83 quadrupole couplings of various elements lay typically 10% from the measured ones, and within 25% four times in five, though small ones can be far off."}, "notes": ["The gradients are for atoms at rest. Vzz is the tensor's principal value of largest size. A coupling is the size of eQVzz/h, for the isotope's tabulated quadrupole moment Q (Stone, IAEA, INDC(NDS)-0833, 2021).", "Spin–orbit coupling is left out, which can move the gradients at and beside In. In our tests it moved some heavy elements' by next to nothing, and Bi's in Bi₂Se₃ by over half."], "caution": "Some of these results are doubtful; see the notes after them.", "values": {"sites": {"Cu": {"Vzz_1e21_V_per_m2": -0.98, "asymmetry": 0.0, "Vzz_axis": "along c (along its bonds to Cu and Ti)", "isotope": "63Cu", "quadrupole_coupling_size_MHz": 5.2, "highest_NQR_line_MHz": 2.6}, "Ti": {"Vzz_1e21_V_per_m2": -1.44, "asymmetry": 0.0, "isotope": "49Ti", "quadrupole_coupling_size_MHz": 8.6, "highest_NQR_line_MHz": 1.84}, "In": {"Vzz_1e21_V_per_m2": 15.6, "asymmetry": 0.0, "isotope": "115In", "quadrupole_coupling_size_MHz": 291, "highest_NQR_line_MHz": 48.5}}}, "structure": {"cell": {"a": 4.304, "c": 7.687}, "sites": [["Cu", "4f", "1/3", "2/3", 0.5948], ["Ti", "2c", "1/3", "2/3", 0.25], ["In", "2a", 0, 0, 0]], "relaxed_in": "r²SCAN", "starting_structure": "a calculated one from the Alexandria database"}, "ground_state": {"method": "r²SCAN", "program": "dft", "energy_above_hull_meV_per_atom": 48, "magnetic_order": "none"}, "notes_on_the_results": {"notes": ["By Löwdin's projections, Cu's d orbitals hold 9.70 electrons, and dxy + dx²−y² − (dxz + dyz)/2 − dz² is +0.02, with z along the axis of Vzz. These counts move charge from anions to cations, so they compare only between sites with like neighbours, and to about 0.03 electron. A positive imbalance makes Vzz more positive, but uneven p orbitals, which aren't counted, often outweigh it.", "At Ti and In, a coarser mesh of k-points may change the gradient by up to a quarter, or by 0.04 × 10²¹ V/m² where it is small.", "The remaining notes are on the crystal's structure and ground state.", "Another structure of this formula, a measured one (COD 1524872) in space group Fm-3m, lies 45 meV per atom below the crystal."]}, "run_times": {"this_property": ["r²SCAN single point with electric field gradients (8 atoms, 3,971 k-points): 15 s on 16 vCPUs (AMD EPYC).", "r²SCAN single point with electric field gradients (8 atoms, 2,025 k-points): 31 s on 4 vCPUs (Intel Xeon).", "r²SCAN single point (8 atoms, 1,008 k-points): 21 s on 4 vCPUs (Intel Xeon).", "Together these used 7.5 vCPU-minutes."]}}